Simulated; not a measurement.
{"subject": "2H-MoS₂ with C on 2.08% of the S sites (7.7×10²⁰ cm⁻³)", "series": ["Dopants on 2.08% of the S sites of 2H-MoS₂ (7.7×10²⁰ cm⁻³)", "C on S in 2H-MoS₂"], "host": {"name": "2H-MoS₂", "space_group": "P6_3/mmc", "conventional_vectors_ang": {"a": [3.173, 0.0, 0.0], "b": [-1.587, 2.748, 0.0], "c": [0.0, 0.0, 12.436]}, "about": "Its lattice was relaxed beforehand in our DFT code, with r²SCAN+rVV10. It's the bulk layered crystal, and not a monolayer. Where the cell has several layers, only one holds a dopant.", "conduction_edge_at": "0.53 of the way from Γ to K", "valence_edge_at": "Γ"}, "cell": {"about": "One neutral dopant in a periodic cell with the undoped lattice, so the dopants form an ordered array, all of them substitutional, with no pairs, clusters or compensating defects. It doesn't show whether so much can be dissolved, or how much of it would be active in a real sample. In particular, one neutral dopant can't form a negative DX centre by taking another's electron.", "formula": "Mo24S47C", "nearest_dopants_apart_ang": 11.0, "vectors_ang": [[0.0, 10.992, 0.0], [-9.52, 5.496, 0.0], [0.0, 0.0, 12.436]]}, "structure": {"method": "r²SCAN+rVV10 in VASP 6.6.1 (our patched build), on a k-mesh of 3×3×3, through Γ, with our own optimiser. PBEsol first relaxed 6 starts with no symmetry in a cell of 72 atoms: the dopant on its site, with its neighbours moved out or in, with a bond broken in either of two ways, and shaken. r²SCAN+rVV10 then relaxed the lowest few there, each with the symmetry that it nearly had, and the best once more with no symmetry and a bond stretched. A form with less symmetry is taken only if it's lower by about 0.03 eV. In r²SCAN+rVV10, a dopant whose valence differs from the replaced atom's began with a moment, and unless one is given lost it, or was lower without it. A hybrid's own relaxation, which wasn't run, might trap a carrier that this leaves free.", "site": "S site, beside 3 Mo", "point_group": "3m", "keeps_the_site's_symmetry": true, "dopant's_move_ang": 0.69, "bonds_ang": ["Mo 2.018", "Mo 2.018", "Mo 2.018"], "the_replaced_atom's_bonds_ang": ["Mo 2.405", "Mo 2.405", "Mo 2.405"], "atoms_near_the_dopant_ang": ["C 0.000 0.000 0.000", "Mo 0.000 1.805 0.900", "Mo -1.564 -0.903 0.900", "Mo 1.564 -0.903 0.900", "S 0.000 0.000 2.541", "S -1.575 2.713 -0.691", "S 3.137 0.008 -0.691", "S 1.575 2.713 -0.691", "S -1.562 -2.720 -0.691", "S -3.137 0.008 -0.691", "S 1.562 -2.720 -0.691", "Mo 3.186 1.839 0.856", "Mo 0.000 -3.679 0.856", "Mo -3.186 1.839 0.856", "S -1.609 2.756 2.423", "S 3.192 0.015 2.423", "S 1.609 2.756 2.423", "S -1.583 -2.772 2.423", "S -3.192 0.015 2.423", "S 1.583 -2.772 2.423", "S 0.000 1.826 -3.781", "S -1.582 -0.913 -3.781", "S 1.582 -0.913 -3.781"]}, "lattice_strain": {"method": "r²SCAN+rVV10 in VASP 6.6.1 (our patched build): the doped cell's stress, less the undoped cell's and corrected for the plane waves' cutoff and the forces left on its atoms, over the host's stiffness. This is the strain that would free the cell, to first order, averaged over the dopant's orientations. It includes the free carriers' own effect. The bands below are at the undoped lattice, and the gap's further change is the undoped host's under this strain, in r²SCAN+rVV10.", "known_error": "Against measured lattices, for 17 dopants in Si, Ge, diamond, GaAs, GaSb and two oxides, the median error in the strain over the dopants' density was 0.25 Å³, or 9%, with every sign right, which passed our check. In those oxides, Nb's in SrTiO₃ was 1% too large, and Sn's in In₂O₃ 37% too small. It has no layered host.", "mean_linear_strain_percent": -0.078, "by_axis_percent": {"across c": 0.004, "along c": -0.243}, "linear_strain_over_the_dopants'_density_ang3": -1.02, "gap's_further_change_eV": -0.013}, "bands": {"method": "Each method is a self-consistent run in VASP 6.6.1 (our patched build) on the structure above, with a Gaussian smearing of 0.08 eV and no spin–orbit coupling. Our own script unfolds its orbitals by projecting them on the host's Bloch states. A doped cell's band edge is where most of the weight of the host's edge state has gone, so the dopant's own states may lie in the gap beyond it. Where the dopant splits degenerate states, an edge or valley is the mean of those that fold onto one k-point of the cell. Changes are from the same cell with no dopant, and an edge's own shift is against the mean potential at the cores of the host's atoms beyond the dopant's neighbours. A share on an atom is that of the weight within all the atoms' spheres. Carriers count as free where over half of their orbital (or 35%, if that gives a whole number of them) lies on the host's few states nearest the edge, or nearly all on its nearest dozen, and the edge itself holds some. Two filled orbitals that share one such state evenly count as one. The plane waves reach 430 eV, with the PAW files C_GW, Mo_sv and S_GW. The array folds host states near the valence edge onto each other, and the dopant's self-consistent potential mixes them. The scattering potential is the root-mean-square matrix element between those that first become nearly level, about 0.62 eV from the edge and 0.66 Å⁻¹ apart, times the cell's volume. Where a second band is nearly level at the same wavevector, the mean includes the element with it too, which may be zero by symmetry. In the Born approximation the rate of scattering between them goes as its square. It isn't a mobility, and says nothing of scattering between other states. It's left out where the dopant mixes them strongly with further levels. Levels are from the doped cell's valence edge, and their ranges are over the k-points that were run. The dopant's own are the states with over a quarter of their weight on it, within the energies that were looked at. For these levels, an edge that isn't well defined is taken as the undoped cell's, aligned by the potential at the cores, or, in a cell with no free carriers or partly filled band, as its lowest empty level, if that is higher.", "known_error": "Which of a dopant's carriers are bound, and its own levels, weren't checked against measurements, and one dopant in a cell can't be a mixture of charge states. Mo on 6.25% of In₂O₃'s In sites has no free electrons here in HSE06, though measured Mo-doped films have 2 to 5×10²⁰ cm⁻³. In our tests on F in ZnO and Al in Si, a cutoff of 620 eV with finer grids moved the meta-GGAs' change of gap, Fermi level and mass by at most 1%. For Al in 54 atoms of Si, a finer k-mesh moved HSE06's by 3%, 1% and under 1%. The array's shape matters. For 147 dopants in two shapes of cell, scaled to one concentration, r²SCAN's change of gap differed by a median of 0.012 eV (28% of it), and for one in ten by over 0.04 eV, or more than its own size.", "HSE06, a screened hybrid": {"k_mesh": "2×2×2, shifted off Γ", "spin": "It was run without spin.", "outcome": "It gives no free carriers.", "undoped_gap_eV": 1.489, "gap_change_eV": 0.246, "conduction_edge": {"shift_eV": 0.071, "weight_kept_percent": 90, "on_the_dopant_percent": 0.4, "split_between": [{"shift_eV": 0.029, "weight_percent": 64}, {"shift_eV": 0.102, "weight_percent": 18}, {"shift_eV": 0.342, "weight_percent": 8}]}, "valence_edge": {"shift_eV": -0.175, "weight_kept_percent": 80, "on_the_dopant_percent": 3.5, "split_between": [{"shift_eV": -0.175, "weight_percent": 80}, {"shift_eV": 0.88, "weight_percent": 16}]}, "gap_between_the_cell's_filled_and_empty_bands_at_the_k_points_run_eV": 1.001, "next_valleys": [{"band": "conduction", "at": "K", "from_the_edge_when_undoped_eV": 0.001, "change_eV": -0.095}], "valence_band_at_the_level_that_one_hole_for_each_dopant_would_reach": {"slope_over_the_undoped_band's": 0.79, "at_each_pair_of_k_points": [0.79, 0.79], "with_only_the_seven_nearest_put_down_to_the_array": 0.76, "with_the_array's_own_slowing": 0.69, "weight_kept_percent": 84, "on_the_dopant_percent": 1.4, "mostly_in_its_shell": "p", "on_the_replaced_atom_when_undoped_percent": 0.7}, "scattering_potential_for_holes_eV_ang3": 120.0, "impurity_bands_in_the_gap": [{"mean_eV": 1.02, "range_eV": [1.0, 1.07], "filled_percent": 0, "on_the_dopant_percent": 20, "on_its_neighbours_percent": 12, "can_hold_electrons": 2}], "energies_looked_at_eV": [-1.2, 2.8], "notes": ["The cell's own gap is narrower than that between these edges, since other states lie between them."]}, "r²SCAN, a meta-GGA": {"k_mesh": "5×5×5, through Γ", "spin": "It was run without spin.", "outcome": "It gives no free carriers.", "undoped_gap_eV": 1.03, "conduction_edge": {"shift_eV": 0.066, "weight_kept_percent": 90, "on_the_dopant_percent": 0.4, "split_between": [{"shift_eV": 0.042, "weight_percent": 81}, {"shift_eV": 0.309, "weight_percent": 8}]}, "valence_edge": {"note": "It isn't well defined, since the dopant spreads its weight over levels that lie well apart.", "split_between": [{"shift_eV": -0.198, "weight_percent": 70}, {"shift_eV": 0.504, "weight_percent": 25}]}, "gap_between_the_cell's_filled_and_empty_bands_at_the_k_points_run_eV": 0.614, "next_valleys": [{"band": "conduction", "at": "K", "from_the_edge_when_undoped_eV": 0.065, "change_eV": -0.086}], "valence_band_at_the_level_that_one_hole_for_each_dopant_would_reach": {"slope_over_the_undoped_band's": 0.76, "at_each_pair_of_k_points": [0.76, 0.76], "with_only_the_seven_nearest_put_down_to_the_array": 0.73, "with_the_array's_own_slowing": 0.65, "weight_kept_percent": 81, "on_the_dopant_percent": 1.9, "mostly_in_its_shell": "p", "on_the_replaced_atom_when_undoped_percent": 0.7}, "impurity_bands_in_the_gap": [{"mean_eV": 0.45, "range_eV": [0.42, 0.53], "filled_percent": 0, "on_the_dopant_percent": 19, "on_its_neighbours_percent": 12, "can_hold_electrons": 2}], "energies_looked_at_eV": [-1.4, 2.0]}, "TASK, a meta-GGA made for band gaps": {"k_mesh": "5×5×5, through Γ", "spin": "It was run without spin.", "outcome": "It gives no free carriers.", "undoped_gap_eV": 1.226, "conduction_edge": {"shift_eV": 0.062, "weight_kept_percent": 90, "on_the_dopant_percent": 0.3, "split_between": [{"shift_eV": 0.041, "weight_percent": 81}, {"shift_eV": 0.273, "weight_percent": 8}]}, "valence_edge": {"note": "It isn't well defined, since the dopant spreads its weight over levels that lie well apart.", "split_between": [{"shift_eV": -0.199, "weight_percent": 72}, {"shift_eV": 0.572, "weight_percent": 24}]}, "gap_between_the_cell's_filled_and_empty_bands_at_the_k_points_run_eV": 0.663, "next_valleys": [{"band": "conduction", "at": "K", "from_the_edge_when_undoped_eV": -0.071, "change_eV": -0.084}], "valence_band_at_the_level_that_one_hole_for_each_dopant_would_reach": {"slope_over_the_undoped_band's": 0.77, "at_each_pair_of_k_points": [0.77, 0.77], "with_only_the_seven_nearest_put_down_to_the_array": 0.73, "with_the_array's_own_slowing": 0.66, "weight_kept_percent": 81, "on_the_dopant_percent": 1.8, "mostly_in_its_shell": "p", "on_the_replaced_atom_when_undoped_percent": 0.7}, "impurity_bands_in_the_gap": [{"mean_eV": 0.5, "range_eV": [0.46, 0.59], "filled_percent": 0, "on_the_dopant_percent": 19, "on_its_neighbours_percent": 13, "can_hold_electrons": 2}], "energies_looked_at_eV": [-1.4, 2.2], "notes": ["In this method the undoped conduction band has another state 0.07 eV further into the gap than the edge that is followed, and so a narrower gap than is given."]}, "LAK, a meta-GGA made for gaps and bonding": {"k_mesh": "5×5×5, through Γ", "spin": "It was run without spin.", "outcome": "It gives no free carriers.", "undoped_gap_eV": 1.08, "conduction_edge": {"shift_eV": 0.064, "weight_kept_percent": 90, "on_the_dopant_percent": 0.4, "split_between": [{"shift_eV": 0.025, "weight_percent": 62}, {"shift_eV": 0.089, "weight_percent": 19}, {"shift_eV": 0.297, "weight_percent": 8}]}, "valence_edge": {"note": "It isn't well defined, since the dopant spreads its weight over levels that lie well apart.", "split_between": [{"shift_eV": -0.195, "weight_percent": 71}, {"shift_eV": 0.531, "weight_percent": 24}]}, "gap_between_the_cell's_filled_and_empty_bands_at_the_k_points_run_eV": 0.637, "next_valleys": [{"band": "conduction", "at": "K", "from_the_edge_when_undoped_eV": 0.04, "change_eV": -0.084}], "valence_band_at_the_level_that_one_hole_for_each_dopant_would_reach": {"slope_over_the_undoped_band's": 0.76, "at_each_pair_of_k_points": [0.77, 0.76], "with_only_the_seven_nearest_put_down_to_the_array": 0.73, "with_the_array's_own_slowing": 0.65, "weight_kept_percent": 81, "on_the_dopant_percent": 1.8, "mostly_in_its_shell": "p", "on_the_replaced_atom_when_undoped_percent": 0.6}, "impurity_bands_in_the_gap": [{"mean_eV": 0.48, "range_eV": [0.44, 0.55], "filled_percent": 0, "on_the_dopant_percent": 19, "on_its_neighbours_percent": 13, "can_hold_electrons": 2}], "energies_looked_at_eV": [-1.4, 2.1]}, "agreement": "The methods agree on the number of free carriers."}, "run_times": ["PBEsol relaxation of a doped cell in VASP, 6 runs (72 atoms): 733 to 1,436 s each on 8 vCPUs (AMD EPYC).", "r²SCAN+rVV10 relaxation of a doped cell in VASP, 2 runs (72 atoms): 1,616 to 4,127 s each on 32 vCPUs (AMD EPYC).", "r²SCAN bands of the doped cell in VASP (72 atoms): 2,037 s on 32 vCPUs (AMD EPYC).", "r²SCAN+rVV10 stress of the doped cell in VASP (72 atoms): 3,614 s on 32 vCPUs (AMD EPYC).", "r²SCAN+rVV10 stress of the undoped cell in VASP (72 atoms): 3,371 s on 32 vCPUs (AMD EPYC).", "r²SCAN bands of the undoped cell in VASP (72 atoms): 1,480 s on 32 vCPUs (Intel Xeon).", "TASK bands of the doped cell in VASP (72 atoms): 1,548 s on 32 vCPUs (AMD EPYC).", "TASK bands of the undoped cell in VASP (72 atoms): 1,808 s on 32 vCPUs (AMD EPYC).", "LAK bands of the doped cell in VASP (72 atoms): 1,707 s on 32 vCPUs (Intel Xeon).", "LAK bands of the undoped cell in VASP (72 atoms): 1,253 s on 32 vCPUs (AMD EPYC).", "HSE06 bands of the doped cell in VASP (72 atoms): 8,945 s on 32 vCPUs (AMD EPYC).", "HSE06 bands of the undoped cell in VASP (72 atoms): 8,956 s on 32 vCPUs (Intel Xeon)."]}